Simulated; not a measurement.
{"series": "Core levels after a step on α-cristobalite SiO₂(101) with 4.9 single silanols per nm²: a precursor of Si binds at O–H and loses OMe as MeOH", "what_changes": "the rest of the precursor", "about": "These values are gathered from the members' own records, and the series may have further members that aren't given here. A pair of members is compared in the methods that have both. The methods disagree on it if two put it in opposite orders, each by more than any stated margin, and it's otherwise too close to tell if one is within that margin. Signs are counted likewise. A percentage is null where the mean size is within the margin. Agreement between methods doesn't show that they're right.", "quantities": [{"quantity": "Si 2p3/2 binding energy from the clean face's vacuum level, in eV", "methods_and_checks": ["Plane-wave PAW DFT in VASP 6.6.1, as the difference of total energies with and without a core hole, corrected on a surface for the hole's periodic images. Each functional takes the same structure, which r²SCAN+rVV10 in our DFT code relaxed, mostly from a learned potential's proposal. Each element's binding energies are tied to one measured line, so the functionals' agreement on their size shows little, and it's their changes between members that test them. The runs have a frozen core, and on our test molecules r²SCAN's 2p shifts of Al, Si, P and S were on average 6 to 7% larger than all-electron PySCF's, by up to 0.6 eV, and some metals' were off by as large a share or more. A small shift whose initial- and final-state parts nearly cancel can be off by a larger one. A member with unlike atoms of an element gives the sort that its note names. Unless the quantity names an element, that atom can be of another element from one member to the next, as the one that binds comes first. Outside metals each face has its own zero, its vacuum level, so a change of binding energy between faces includes that of their potentials, and spectra wouldn't show it as it stands. Members can differ in their site and coverage, and their own records have the known errors."], "members": [{"member": "Si(nPr)(OMe)₃", "note": "2p3/2 of Si in C5H13O2Si, bonded to 2 O and C, and to O of the surface; its sort is unchecked against measurements", "r²SCAN": 107.95, "HSE06": 107.99, "PBEsol": 107.8}, {"member": "SiMe(OMe)₃", "note": "2p3/2 of Si in C3H9O2Si, bonded to 2 O and C, and to O of the surface; its sort is unchecked against measurements", "r²SCAN": 108.15, "HSE06": 108.19, "PBEsol": 108.0}, {"member": "SiPh(OMe)₃", "note": "2p3/2 of Si in C8H11O2Si, bonded to 2 O and C, and to O of the surface; its sort is unchecked against measurements", "r²SCAN": 107.88, "HSE06": 107.94, "PBEsol": 107.73}], "agreement": {"margin": 0.1, "all methods": {"on_each_member's_sign": {"agree": 3, "disagree": 0}, "on_each_pair's_order": {"agree": 2, "disagree": 0, "too_close_to_tell": 1}}, "HSE06 against r²SCAN": {"on_each_member's_sign": {"agree": 3, "disagree": 0}, "on_each_pair's_order": {"agree": 2, "disagree": 0, "too_close_to_tell": 1}, "mean_difference": 0.0467, "mean_absolute_difference_as_percent_of_the_mean_size": 0.0, "mean_absolute_difference_in_changes_between_members_as_percent_of_their_mean_size": 7.4}, "PBEsol against r²SCAN": {"on_each_member's_sign": {"agree": 3, "disagree": 0}, "on_each_pair's_order": {"agree": 2, "disagree": 0, "too_close_to_tell": 1}, "mean_difference": -0.15, "mean_absolute_difference_as_percent_of_the_mean_size": 0.1, "mean_absolute_difference_in_changes_between_members_as_percent_of_their_mean_size": 0.0}}}, {"quantity": "O 1s binding energy from the clean face's vacuum level, in eV", "methods_and_checks": ["Plane-wave PAW DFT in VASP 6.6.1, as the difference of total energies with and without a core hole, corrected on a surface for the hole's periodic images. Each functional takes the same structure, which r²SCAN+rVV10 in our DFT code relaxed, mostly from a learned potential's proposal. Each element's binding energies are tied to one measured line, so the functionals' agreement on their size shows little, and it's their changes between members that test them. The runs have a frozen core, and on our test molecules r²SCAN's 2p shifts of Al, Si, P and S were on average 6 to 7% larger than all-electron PySCF's, by up to 0.6 eV, and some metals' were off by as large a share or more. A small shift whose initial- and final-state parts nearly cancel can be off by a larger one. A member with unlike atoms of an element gives the sort that its note names. Unless the quantity names an element, that atom can be of another element from one member to the next, as the one that binds comes first. Outside metals each face has its own zero, its vacuum level, so a change of binding energy between faces includes that of their potentials, and spectra wouldn't show it as it stands. Members can differ in their site and coverage, and their own records have the known errors."], "members": [{"member": "Si(nPr)(OMe)₃", "note": "1s of O in C5H13O2Si, bonded to C and Si; its sort is unchecked against measurements", "r²SCAN": 538.34, "HSE06": 538.31, "PBEsol": 538.4}, {"member": "SiMe(OMe)₃", "note": "1s of O in C3H9O2Si, bonded to C and Si; its sort is unchecked against measurements", "r²SCAN": 538.45, "HSE06": 538.43, "PBEsol": 538.52}, {"member": "SiPh(OMe)₃", "note": "1s of O in C8H11O2Si, bonded to C and Si; its sort is unchecked against measurements", "r²SCAN": 538.28, "HSE06": 538.25, "PBEsol": 538.35}], "agreement": {"margin": 0.1, "all methods": {"on_each_member's_sign": {"agree": 3, "disagree": 0}, "on_each_pair's_order": {"agree": 2, "disagree": 0, "too_close_to_tell": 1}}, "HSE06 against r²SCAN": {"on_each_member's_sign": {"agree": 3, "disagree": 0}, "on_each_pair's_order": {"agree": 2, "disagree": 0, "too_close_to_tell": 1}, "mean_difference": -0.0267, "mean_absolute_difference_as_percent_of_the_mean_size": 0.0, "mean_absolute_difference_in_changes_between_members_as_percent_of_their_mean_size": 5.9}, "PBEsol against r²SCAN": {"on_each_member's_sign": {"agree": 3, "disagree": 0}, "on_each_pair's_order": {"agree": 2, "disagree": 0, "too_close_to_tell": 1}, "mean_difference": 0.0667, "mean_absolute_difference_as_percent_of_the_mean_size": 0.0, "mean_absolute_difference_in_changes_between_members_as_percent_of_their_mean_size": 5.9}}}, {"quantity": "C 1s binding energy from the clean face's vacuum level, in eV", "methods_and_checks": ["Plane-wave PAW DFT in VASP 6.6.1, as the difference of total energies with and without a core hole, corrected on a surface for the hole's periodic images. Each functional takes the same structure, which r²SCAN+rVV10 in our DFT code relaxed, mostly from a learned potential's proposal. Each element's binding energies are tied to one measured line, so the functionals' agreement on their size shows little, and it's their changes between members that test them. The runs have a frozen core, and on our test molecules r²SCAN's 2p shifts of Al, Si, P and S were on average 6 to 7% larger than all-electron PySCF's, by up to 0.6 eV, and some metals' were off by as large a share or more. A small shift whose initial- and final-state parts nearly cancel can be off by a larger one. A member with unlike atoms of an element gives the sort that its note names. Unless the quantity names an element, that atom can be of another element from one member to the next, as the one that binds comes first. Outside metals each face has its own zero, its vacuum level, so a change of binding energy between faces includes that of their potentials, and spectra wouldn't show it as it stands. Members can differ in their site and coverage, and their own records have the known errors."], "members": [{"member": "Si(nPr)(OMe)₃", "note": "1s of C in C5H13O2Si, bonded to 3 H and O; its sort is unchecked against measurements", "r²SCAN": 292.29, "HSE06": 292.31, "PBEsol": 292.18}, {"member": "SiMe(OMe)₃", "note": "1s of C in C3H9O2Si, bonded to 3 H and O; its sort is unchecked against measurements", "r²SCAN": 292.42, "HSE06": 292.45, "PBEsol": 292.32}, {"member": "SiPh(OMe)₃", "note": "1s of C in C8H11O2Si, bonded to 3 H and O; its sort is unchecked against measurements", "r²SCAN": 292.2, "HSE06": 292.22, "PBEsol": 292.1}], "agreement": {"margin": 0.1, "all methods": {"on_each_member's_sign": {"agree": 3, "disagree": 0}, "on_each_pair's_order": {"agree": 2, "disagree": 0, "too_close_to_tell": 1}}, "HSE06 against r²SCAN": {"on_each_member's_sign": {"agree": 3, "disagree": 0}, "on_each_pair's_order": {"agree": 2, "disagree": 0, "too_close_to_tell": 1}, "mean_difference": 0.0233, "mean_absolute_difference_as_percent_of_the_mean_size": 0.0, "mean_absolute_difference_in_changes_between_members_as_percent_of_their_mean_size": 4.5}, "PBEsol against r²SCAN": {"on_each_member's_sign": {"agree": 3, "disagree": 0}, "on_each_pair's_order": {"agree": 2, "disagree": 0, "too_close_to_tell": 1}, "mean_difference": -0.103, "mean_absolute_difference_as_percent_of_the_mean_size": 0.0, "mean_absolute_difference_in_changes_between_members_as_percent_of_their_mean_size": 4.5}}}, {"quantity": "shift from the substrate's own line, of a surface atom that the species has changed, in eV", "methods_and_checks": ["Plane-wave PAW DFT in VASP 6.6.1, as the difference of total energies with and without a core hole, corrected on a surface for the hole's periodic images. Each functional takes the same structure, which r²SCAN+rVV10 in our DFT code relaxed, mostly from a learned potential's proposal. Each element's binding energies are tied to one measured line, so the functionals' agreement on their size shows little, and it's their changes between members that test them. The runs have a frozen core, and on our test molecules r²SCAN's 2p shifts of Al, Si, P and S were on average 6 to 7% larger than all-electron PySCF's, by up to 0.6 eV, and some metals' were off by as large a share or more. A small shift whose initial- and final-state parts nearly cancel can be off by a larger one. A member with unlike atoms of an element gives the sort that its note names. Unless the quantity names an element, that atom can be of another element from one member to the next, as the one that binds comes first. Outside metals each face has its own zero, its vacuum level, so a change of binding energy between faces includes that of their potentials, and spectra wouldn't show it as it stands. Members can differ in their site and coverage, and their own records have the known errors."], "members": [{"member": "Si(nPr)(OMe)₃", "note": "1s of surface O bonded to Si, and to Si of the species; its sort is unchecked against measurements", "r²SCAN": 0.01, "HSE06": -0.02, "PBEsol": 0.02}, {"member": "SiMe(OMe)₃", "note": "1s of surface O bonded to Si, and to Si of the species; its sort is unchecked against measurements", "r²SCAN": 0.13, "HSE06": 0.11, "PBEsol": 0.14}, {"member": "SiPh(OMe)₃", "note": "1s of surface O bonded to Si, and to Si of the species; its sort is unchecked against measurements", "r²SCAN": 0.01, "HSE06": -0.01, "PBEsol": 0.02}], "agreement": {"margin": 0.1, "all methods": {"on_each_member's_sign": {"agree": 1, "disagree": 0, "too_close_to_tell": 2}, "on_each_pair's_order": {"agree": 2, "disagree": 0, "too_close_to_tell": 1}}, "HSE06 against r²SCAN": {"on_each_member's_sign": {"agree": 1, "disagree": 0, "too_close_to_tell": 2}, "on_each_pair's_order": {"agree": 2, "disagree": 0, "too_close_to_tell": 1}, "mean_difference": -0.0233, "mean_absolute_difference_as_percent_of_the_mean_size": null, "mean_absolute_difference_in_changes_between_members_as_percent_of_their_mean_size": null}, "PBEsol against r²SCAN": {"on_each_member's_sign": {"agree": 1, "disagree": 0, "too_close_to_tell": 2}, "on_each_pair's_order": {"agree": 2, "disagree": 0, "too_close_to_tell": 1}, "mean_difference": 0.01, "mean_absolute_difference_as_percent_of_the_mean_size": null, "mean_absolute_difference_in_changes_between_members_as_percent_of_their_mean_size": null}}}]}